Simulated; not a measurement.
{"formula": "Ca4AgGa3", "space_group": "Pmm2", "property": "Bader charges", "method": {"name": "r²SCAN, with Bader's analysis of the density", "program": "our DFT code", "known_error": "In our tests on over 100 crystals, our DFT code's and VASP's mean charges of an element differed by 0.01 e in the median, and by about 0.3 e at most, in perchlorates, where our DFT code's match a calculation with all the electrons."}, "notes": ["Sites are numbered by element in the order of the structure's list, and are given only where an element's atoms differ by 0.05 e or more.", "A Bader charge is not an oxidation state: in a salt it's usually smaller, and in an alloy it also counts how the atoms share the space.", "Our own script averages the atoms' charges, and gives any maximum of the density on a bond between two like atoms of a non-metal or metalloid to those atoms.", "Electrons between the atoms, as in an electride, count as an atom's unless the density has a maximum there."], "values": {"mean_charges_e": {"Ca": 1.34, "Ag": -1.41, "Ga": -1.32}, "charges_of_unlike_sites_e": {"Ga1": -1.22, "Ga2": -1.36, "Ga3": -1.36}, "mean_basin_volumes_Å3": {"Ca": 16.2, "Ag": 37.3, "Ga": 36.0}}, "structure": {"cell": {"a": 4.14, "b": 4.415, "c": 11.49}, "sites": [["Ca", "1a", 0, 0, 0], ["Ca", "1b", 0, 0.5, 0.2856], ["Ca", "1c", 0.5, 0, 0.4943], ["Ca", "1d", 0.5, 0.5, 0.7882], ["Ag", "1a", 0, 0, 0.7041], ["Ga", "1b", 0, 0.5, 0.5744], ["Ga", "1c", 0.5, 0, 0.2104], ["Ga", "1d", 0.5, 0.5, 0.0747]], "relaxed_in": "r²SCAN", "starting_structure": "a calculated one from the Alexandria database"}, "ground_state": {"method": "r²SCAN", "program": "our DFT code", "energy_above_hull_meV_per_atom": 27, "magnetic_order": "none"}, "run_times": {"this_property": ["Our DFT code, r²SCAN single point with Bader charges (8 atoms, 432 k-points): 60 s on 4 vCPUs (AMD EPYC)."]}}